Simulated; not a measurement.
{"formula": "Ba2EuPuO6", "space_group": "P2_1/c", "property": "a calculation that gave no result", "of": {"calculation": "a Mössbauer calculation", "settings": {"element": "Eu"}}, "method": {"name": "a Mössbauer calculation, for the crystal as relaxed in r²SCAN+U (U = 1 eV on Pu)", "program": "dft"}, "notes": ["The remaining notes are on the crystal's structure and ground state.", "r²SCAN puts Eu's filled 4f levels too high, which narrows the gap of a compound of divalent Eu or closes it, and its volume can be 5% too small. It also binds trivalent Eu too weakly, by about 0.6 eV for each Eu atom beyond its usual error, in our test against measurement.", "Beside the open 4f shell of trivalent Ce, Eu or Yb, the gap in r²SCAN+U usually opens at the 4f levels, and was 4 to 8 times too narrow in our tests on five oxides.", "r²SCAN+U can choose the wrong magnetic order, or give one to a crystal that really has none."], "caution": "The crystal's structure or ground state is in some doubt; see the notes after the results.", "structure": {"cell": {"a": 6.215, "b": 6.164, "c": 10.676, "beta": 125.39}, "sites": [["Ba", "4e", 0.2563, 0.0162, 0.7502], ["Eu", "2a", 0, 0, 0], ["Pu", "2d", 0.5, 0, 0.5], ["O", "4e", 0.1855, 0.0144, 0.2599], ["O", "4e", 0.2786, 0.7219, 0.0383], ["O", "4e", 0.3226, 0.2378, 0.0422]], "relaxed_in": "r²SCAN+U (U = 1 eV on Pu)", "starting_structure": "a guess, made by putting other elements into another crystal's structure, and relaxing or resizing it with learned potentials"}, "ground_state": {"method": "r²SCAN+U", "program": "dft", "energy_above_hull_meV_per_atom": 0, "magnetic_order": "antiferromagnetic"}, "notes_on_the_results": {"notes": ["The electrons settled in another state when they were calculated again.", "The remaining notes are on the crystal's structure and ground state.", "Learned potentials relaxed some other structures of this formula and put them higher, and DFT didn't calculate them, so one may still be lower.", "The ground state's moments on plutonium are the spins alone, without the orbital moments that spin–orbit coupling brings. The real moments on plutonium, and their order, may be quite different, or they may vanish.", "Its Eu has a moment of about 6 μB, which marks it as trivalent, or nearly so. The real trivalent ion has no moment in its ground state, since its orbital moment, which is left out here, cancels its spin. r²SCAN+U also puts its one empty majority-spin 4f level at or just above the Fermi level, which closes any real gap or makes it far too narrow.", "The ground state's band edges weren't searched for again with spin–orbit coupling, so its gap with that may be too wide."]}, "run_times": {"this_calculation": ["r²SCAN single point, with its SCF unconverged, 2 runs (40 atoms, spin-polarised): 9.4 min (16 k-points) and 12 min (60 k-points) on 16 vCPUs.", "r²SCAN single point (40 atoms, 16 k-points, spin-polarised): 28 min on 16 vCPUs (Intel Xeon).", "r²SCAN single point (40 atoms, 60 k-points, spin-polarised): 42 min on 32 vCPUs (Intel Xeon).", "r²SCAN single point with electric field gradients, with its SCF unconverged, 3 runs (40 atoms, 60 k-points, spin-polarised): 11 to 21 min each on 16 vCPUs, summing to 44 min.", "r²SCAN single point with electric field gradients, 3 runs (40 atoms, 60 k-points, spin-polarised): 26 to 32 min each on 32 vCPUs (Intel Xeon), summing to 88 min.", "Together these used 94 vCPU-hours."]}}